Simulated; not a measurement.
{"formula": "ThPb", "space_group": "I4_1/amd", "property": "electron–phonon coupling and superconductivity", "method": {"name": "An attempt at harmonic phonons and their coupling to the electrons by linear response in r²SCAN, without spin–orbit coupling", "program": "dft", "known_error": "In our tests, several metals that have been made had an imaginary phonon in PBEsol, and of the 48 that didn't, three had one in r²SCAN."}, "notes": ["The remaining notes are on the crystal's structure and ground state.", "A real form can lie above another if it is made at high pressure or temperature. DFT can also misrank two forms, as r²SCAN puts rutile above anatase, and hcp Co above bcc."], "structure": {"origin_choice": 2, "cell": {"a": 4.682, "c": 11.233}, "sites": [["Th", "4a", 0, 0.75, 0.125], ["Pb", "4b", 0, 0.25, 0.375]], "relaxed_in": "r²SCAN", "starting_structure": "a calculated one from the Materials Project"}, "values": {"electron_phonon_coupling_lambda": null, "superconducting_temperature_K": null}, "ground_state": {"method": "r²SCAN", "program": "dft", "energy_above_hull_meV_per_atom": 131, "magnetic_order": "none"}, "notes_on_the_results": {"notes": ["No value is given. In r²SCAN it has an imaginary harmonic phonon, of 2.7i meV at Γ. The crystal may distort, or be held by its atoms' own motion, or the functional may be wrong. A mode this small can also come from too few k-points. Over the two modes of that frequency, Th has 58% of the atoms' mean square displacement and Pb 42%. That displacement is 100% in the plane of a and b. Th moves almost rigidly with its nearest neighbours (Pb). Spin–orbit coupling is left out, which may matter with Th and Pb.", "The remaining notes are on the crystal's structure and ground state.", "The crystal lies 131 meV per atom above another structure of this formula, one built by analogy with a form of ThGe, in space group Fm-3m."]}, "run_times": {"this_property": ["r²SCAN single point (4 atoms, 75 k-points): 5 s on 4 vCPUs (Intel Xeon).", "r²SCAN relaxation (4 atoms, 400 k-points, 4 steps): 12 s on 4 vCPUs (Intel Xeon).", "r²SCAN relaxation (4 atoms, 1,600 k-points, 4 steps): 14 s on 16 vCPUs (Intel Xeon).", "r²SCAN DFPT electron–phonon coupling with its ground state, Boltzmann resistivity and Eliashberg equations, stopped early after an imaginary phonon (4 atoms, 243 k-points, 9-point q-mesh): 40 s on 16 vCPUs (Intel Xeon).", "Together these used 16 vCPU-minutes."]}}